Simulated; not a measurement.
{"formula": "Ba4Sb6O19", "space_group": "I23", "property": "point defect", "of": {"defect": "interstitial Ba"}, "method": {"name": "HSE06 supercell at one k-point, with the atoms held where r²SCAN left them after a search in PBEsol, and corrected for its size", "program": "VASP 6.6.1, with our DFT code for the band gap and the permittivities, and pydefect 0.10.1 for the correction", "known_error": "This sort of defect wasn't checked systematically, but donors' levels deeper than 0.1 eV were 0.3 eV from measured ones on average, and anion vacancies' 0.5 eV."}, "notes": ["Only a few of its possible places were calculated, so a lower one may have been missed. Only the nearest neighbours are listed, so longer bonds may be left out.", "The remaining notes are on the crystal's structure and ground state.", "The gap in r²SCAN is typically 20 to 30% too narrow, by our tests."], "caution": "Some of these results are doubtful; see the notes after them.", "structure": {"cell": {"a": 9.558}, "sites": [["Ba", "8c", 0.1518, 0.1518, 0.1518], ["Sb", "12e", 0.1596, 0.5, 0], ["O", "2a", 0, 0, 0], ["O", "12d", 0.363, 0, 0], ["O", "24f", 0.0179, 0.2907, 0.6575]], "relaxed_in": "r²SCAN", "starting_structure": "a calculated one from the Alexandria database"}, "values": {"host_band_gap_eV": 2.78, "stable_charges": [2, 1, 0], "further_charges_may_be_stable": true, "transition_levels": [{"charges": "+2/+1", "above_valence_band_eV": 2.57, "below_conduction_band_eV": 0.21, "kind": "shallow donor"}, {"charges": "+1/0", "above_valence_band_eV": 2.73, "below_conduction_band_eV": 0.05, "kind": "shallow donor"}]}, "ground_state": {"method": "r²SCAN", "program": "our DFT code", "energy_above_hull_meV_per_atom": 0, "magnetic_order": "none"}, "notes_on_the_results": {"notes": ["Charges from +2 to 0 were calculated, in a supercell of 58 atoms whose images lie 9.6 Å apart. There, at one k-point, VASP relaxed five defect structures with PBEsol, and then, with r²SCAN, the best at each charge that the defect held. A relaxation stops, often at its first step in the second functional, once it is predicted to gain under 4 meV more in the first or 8 meV in the second, and that gain is counted. One that runs out of steps may have up to 50 meV left. The size correction (after Kumagai and Oba) uses a static permittivity of 10.2.", "VASP then ran HSE06 on two of the defect's structures and on the perfect cell, with the atoms held. Those are the states that were stable in r²SCAN or might become so, and the hybrid hasn't tested any other charge. The valence-band top is the perfect cell's highest level, moved by r²SCAN's step from its k-point to the true top, and the gap of 2.8 eV is HSE06's by our DFT code. These values leave out spin–orbit coupling, which narrows the ground state's gap by 0.02 eV.", "As the Fermi level rises through the gap, the defect's charge goes from +2 to +1, then 0. (+2/+1) is shallow: no deeper state of its electron was found, and a hydrogen-like model with a calculated band mass of 0.39 free-electron masses binds it by roughly 0.21 eV. (+1/0) is shallow: no deeper state of its electron was found, and a hydrogen-like model with a calculated band mass of 0.39 free-electron masses binds it by roughly 0.052 eV. No negative state was found to be stable in the gap.", "Counting from the valence-band top, the study from r²SCAN's energies, in the same gap, has (+2/+1) at 2.64 eV; (+1/0) not settled. Not all of that study's levels are settled.", "At a charge of +2, it has 7 O at 2.53 to 2.92 Å.", "No run was made at a negative charge, since the search stops where PBEsol shows no level of the defect's own for more electrons, so such a state isn't ruled out.", "A shallow level's depth isn't the hybrid's own, since the model takes its mass and permittivity from the study in r²SCAN. HSE06 often makes so wide a gap too narrow, by a few tenths of an eV or, in the widest, by over 2 eV, so levels may lie further from one edge or both than is given, and one just inside the true gap may be missed."]}, "run_times": {"this_property": ["Our DFT code, HSE06 single point (29 atoms, 3×3×3 k-mesh): 60 s on 16 vCPUs (Intel Xeon).", "Our DFT code, r²SCAN single point with band energies (29 atoms, 4×4×4 k-mesh, bands at 4 k-points): 27 s on 4 vCPUs (Intel Xeon).", "Our DFT code, r²SCAN DFPT Γ-point phonons, permittivity and Born charges with their ground state (29 atoms, 32 k-points, 32-point k-mesh for the field's response in a reduced basis): 14 min on 16 vCPUs (Intel Xeon).", "pydefect, finite-size charge corrections, 10 runs: 2 to 5 s each on 4 vCPUs (AMD EPYC), summing to 36 s.", "Its runs, timed or not, include those on the perfect crystal, and the semilocal search for the defect's structures."]}}